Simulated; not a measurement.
{"formula": "BaTi(BO3)2", "space_group": "R-3", "property": "point defect", "of": {"defect": "Ba vacancy"}, "method": {"name": "r²SCAN supercell at one k-point, searched from several starting structures in PBEsol, corrected for its size, and set against HSE06's band edges", "program": "VASP 6.6.1, with our DFT code for the band edges and the permittivity, and pydefect 0.10.1 for the correction"}, "notes": ["Charges from +2 to −2 were calculated, in a supercell of 80 atoms whose images lie 10.1 Å apart. There, at one mean-value k-point, away from Γ, VASP relaxed 22 defect structures with PBEsol, and then, with r²SCAN, the best at each charge that the defect held. A relaxation stops, often at its first step in the second functional, once it is predicted to gain under 4 meV more in the first or 8 meV in the second, and that gain is counted. One that runs out of steps may have up to 50 meV left. The size correction (after Kumagai and Oba) uses a static permittivity of 15.0 to 17.6 by axis.", "Only the nearest neighbours are listed, so longer bonds may be left out.", "The remaining notes are on the crystal's structure and ground state.", "The gap in r²SCAN is typically 20 to 30% too narrow, by our tests."], "caution": "Some of these results are doubtful; see the notes after them.", "structure": {"cell": {"a": 5.039, "c": 16.418}, "sites": [["Ba", "3a", 0, 0, 0], ["Ti", "3b", 0, 0, 0.5], ["B", "6c", 0, 0, 0.2339], ["O", "18f", 0.0239, 0.4671, 0.9035]], "relaxed_in": "r²SCAN", "starting_structure": "a measured one from the Crystallography Open Database"}, "values": {"stable_charges": null, "transition_levels": null, "formation_energy_with_fermi_level_at_valence_band_top_eV": null, "formation_energy_with_fermi_level_in_mid_gap_eV": null}, "ground_state": {"method": "r²SCAN", "program": "our DFT code", "energy_above_hull_meV_per_atom": 0, "magnetic_order": "none"}, "notes_on_the_results": {"notes": ["The perfect crystal gains by a distortion that a defect or a carrier set off in another calculation, so it is probably unstable at 0 K, and these numbers are for the undistorted form.", "The band edges are HSE06's, by our DFT code, 4.2 eV apart. Aligned by the mean electrostatic potential, HSE06's valence-band top lies 0.79 eV below r²SCAN's, and its conduction-band bottom 0.56 eV above r²SCAN's, whose gap is 2.89 eV with the supercell's settings. Unless it is said below, a deep level stays put while those edges move, so its depth changes by that edge's shift.", "The defect's levels aren't settled, since at a charge of +2 and 0 the whole cell rearranged. Started from the same rearrangement, the perfect supercell gains nothing that matters in PBEsol, so the rearrangement is the defect's own, and reaches too far for this cell.", "The study goes on without counting those runs of the defect, so none of the numbers below is settled. As the Fermi level rises through the gap, the defect's charge goes from 0 to −1, then −2. (0/−1) isn't settled: it comes out 0.10 eV above the valence-band top and 4.14 eV below the conduction-band bottom, but would move towards the trapped hole's level by as much as that one is too deep. The crossing (0/−2) doesn't depend on that, and lies 0.53 eV above the valence-band top. (−1/−2) lies 0.96 eV above the valence-band top and 3.28 eV below the conduction-band bottom: its hole traps itself on a single O (one with 1 B, 1 Ba and 1 Ti neighbours). That comes from the closed shell's own orbital, counted from the band edge, which avoids the self-interaction that spreads such a carrier. This level moves with that edge, so HSE06's shift is no part of its depth.", "At a charge of −2, its 12 nearest O (at first 2.79 to 3.17 Å away) move about 0.1 Å outwards, and its 6 nearest B (at first 3.34 Å away) move by under 0.05 Å on average. At a charge of 0, one O atom nearby moves 1.4 Å towards the site, and then has 1 B at 1.45 Å and 1 O at 1.49 Å, while one other O atom moves 0.9 Å. At a charge of −1 the defect has the trapped hole. 66% of its orbital is on one O, with 14% on another O nearby. The first O's bond to B, of 1.36 Å, lengthens by 0.01 Å, its bond to Ti, of 1.89 Å, lengthens by 0.29 Å, and its bond to Ba, of 3.19 Å, lengthens by 0.08 Å.", "Formation energy, not settled: 1.82 eV with the Fermi level in mid-gap (5.00 eV at the valence-band top and −2.42 eV at the conduction-band bottom), under the conditions of growth that favour the defect most, with a chemical potential, counted from the element at 0 K, of −6.24 eV for Ba, in equilibrium with O₂ gas at 1000 K and 1 bar, solid BaB₄O₇ from the Materials Project and solid Ba₂Ti₉O₂₀ from the Materials Project. Under the conditions that favour it least, it costs 3.52 eV more. Where the energy is below zero, the defect would form until it had moved the Fermi level.", "At a charge of −1 the defect can capture an electron from the conduction-band bottom, which frees 3.28 eV. Its luminescence isn't settled, since its levels aren't, so these numbers are only for information. The atoms then move, by 3.9 amu^½ Å in mass-weighted distance, and give 1.41 eV to phonons, so the emission peaks at 1.87 eV. Of that relaxation, 0.44 eV is the correction for the cell's size, mostly for the ions' polarisation beyond it. The motion and its forces are only those within the cell. By the forces that set off that motion, the phonons' mean energy is 79 meV, and so the Huang–Rhys factor is 18. That makes the band 0.79 eV wide at half its height in the cold, and 0.82 eV at 300 K. The two states' parabolas cross 0.62 eV up, which is the classical barrier to capture without light. Any error in HSE06's gap passes into these energies.", "At a charge of +2 and 0 at least one starting structure didn't settle, or rearranged the whole cell, and is left out. At a charge of 0 or above, the vacancy's holes can bond the anions around it in many ways. So further starting structures brought those anions together, or moved one towards the empty site. The most promising new structures, if any, were also relaxed in r²SCAN, and count where it finds them clearly lower. A still lower one isn't ruled out.", "These further numbers aren't settled. States at a charge of +2 and 0 aren't counted, since the whole cell rearranged. If they are counted, then by r²SCAN's own states, at +2, 0 and −2, without the trapped one, (+2/0) lies 0.13 eV above the valence-band top, and (0/−2) lies 0.77 eV above the valence-band top."], "on_the_method": {"known_error": "This sort of defect wasn't checked systematically, but donors' levels deeper than 0.1 eV were 0.4 eV from measured ones on average, and anion vacancies' 0.6 eV; formation energies were 0.5 eV off for Schottky and Frenkel pairs, nearly all in halides, and a like calculation of neutral oxygen vacancies was 0.8 eV off."}}, "run_times": {"this_property": ["Our DFT code, r²SCAN single point (10 atoms, 81 k-points): 4 s on 4 vCPUs (Intel Xeon 6975P-C).", "Our DFT code, HSE06 single point with band energies (10 atoms, 81 k-points, bands at 1 k-point): 4.9 min on 16 vCPUs (AMD EPYC).", "Our DFT code, r²SCAN single point with band energies (10 atoms, 196 k-points, bands at 4 k-points): 7 s on 4 vCPUs (AMD EPYC).", "Our DFT code, r²SCAN DFPT Γ-point phonons, permittivity and Born charges with their ground state (10 atoms, 162 k-points, further k-points of its own for the field's response): 4 s on one H100 GPU.", "pydefect, finite-size charge corrections, 25 runs: 2 to 6 s each on 4 vCPUs, summing to 66 s.", "Its runs, timed or not, include those on the perfect crystal, and any on an element, but not those behind its hull of competing phases."]}}